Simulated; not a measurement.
{"formula": "Nb2WZn", "space_group": "P4/mmm", "property": "orbital make-up of the electronic states", "method": {"name": "r²SCAN, with Löwdin's projections of the states", "program": "our DFT code", "known_error": "In our tests on 61 crystals, our DFT code and VASP agreed within 0.05 eV on a centre and 1 point on a share nine times in ten, but another choice of orbitals often changes a share by 10 to 60% of itself, and typically moves a centre by 0.1 eV, or by 0.3 for an early metal's d and 0.7 for a metal's p."}, "notes": ["Our DFT code projects the states on free atoms' orbitals, made orthogonal by Löwdin's method, and our own script averages over energy, so counts and shares are approximate.", "A shell's centre is the mean energy of the middle 80% of its filled states, over all its element's atoms, and its marks are the means around their 10% and 90% points. Its count includes its share of the bonds, so a formally empty shell has one too.", "In our tests against measurement (in arXiv:1505.05245 and arXiv:2007.11150), r²SCAN put the d states of Zn and Cd 1.6 to 3.2 eV too high.", "Energies are from the Fermi level, and states are counted down to −17 eV. A shell may have gaps between its marks, so its centre is a mean and needn't be a level. Weight in a distant band can pull a mark far out, and the centre too.", "Densities of states are of both spins, and are converged to about 5%, except beside narrow peaks and in dips. Those at the Fermi level are averaged over about 0.1 eV, so beside a steep edge they take in its tail.", "The rest of the states lies in shells that aren't named, such as most elements' outer s, or in no orbital, as between the atoms. Most metals' empty p shells aren't projected on, so their neighbours' counts and shares take in part of that weight.", "These states are calculated without spin–orbit coupling, which would split W 5d."], "structure": {"cell": {"a": 3.285, "c": 6.107}, "sites": [["Nb", "2g", 0, 0, 0.2492], ["W", "1c", 0.5, 0.5, 0], ["Zn", "1d", 0.5, 0.5, 0.5]], "relaxed_in": "r²SCAN", "starting_structure": "a calculated one from the Alexandria database"}, "values": {"filled_shells": {"Nb 4d": {"electrons_per_atom": 4.4, "centre_eV": -2.33, "lower_mark_eV": -4.8, "upper_mark_eV": -0.7}, "W 5d": {"electrons_per_atom": 5.0, "centre_eV": -2.36, "lower_mark_eV": -4.2, "upper_mark_eV": -0.8}, "Zn 3d": {"electrons_per_atom": 9.9, "centre_eV": -7.37, "lower_mark_eV": -7.5, "upper_mark_eV": -7.2}}, "states_at_the_fermi_level_per_eV_per_atom": 0.33, "mean_states_per_eV_per_atom_in_ranges_from_the_fermi_level": {"−1.5 to 0 eV": 0.75, "−0.3 to 0 eV": 0.32, "0 to 0.3 eV": 0.46, "0 to 1.5 eV": 0.73}, "shares_at_the_fermi_level_percent": {"Nb 4d": 56, "W 5d": 17, "Zn 3d": 1, "the rest": 27}, "states_at_the_fermi_level_per_eV_per_atom_of_its_element": {"Nb 4d": 0.37, "W 5d": 0.22, "Zn 3d": 0.009}}, "ground_state": {"method": "r²SCAN", "program": "our DFT code", "energy_above_hull_meV_per_atom": 85, "magnetic_order": "none"}, "notes_on_the_results": {"notes": ["Within 1.5 eV of the Fermi level the density of states, per eV and atom and averaged over about 0.1 eV, is highest (1.17) at +1.05 eV. Within 1.5 eV of the Fermi level it is lowest (0.27) at −0.10 eV."]}, "run_times": {"this_property": ["Our DFT code, r²SCAN single point with density of states (4 atoms, 726 k-points, 4,400-point k-mesh for the density of states): 29 s on 4 vCPUs (Intel Xeon)."]}}